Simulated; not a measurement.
{"formula": "Li4Ni3Cr3Te2O16", "space_group": "Cm", "property": "plasma frequency and Fermi velocity", "method": {"name": "r²SCAN+U (U = 2.4 eV on Ni and 1 eV on Cr)", "program": "The DFT code and BoltzTraP2 26.3.1", "known_error": "In our tests on 28 metals, its plasma frequencies missed the measured ones by 13% in the median and were mostly too high, most of all in the magnets Fe and FeSn, at 1.7 and 2.6 times the measured."}, "notes": ["BoltzTraP2 interpolated the bands from 536 irreducible k-points. The sums over the Fermi surface are at 300 K, without spin–orbit coupling. The plasma frequency is Drude's, unscreened. All electrons are taken to have one mean free path λ, which isn't calculated. Correlations that make electrons heavier are left out.", "These figures depend on the U, and this method can leave a real Mott insulator metallic.", "These are the figures of the magnetic order that is given, and can change much with that order.", "The remaining notes are on the crystal's structure and ground state.", "r²SCAN+U can choose the wrong magnetic order, or give one to a crystal that really has none."], "caution": "Some of these results are doubtful; see the notes after them.", "values": {"plasma_frequency_eV": 0.96, "rms_fermi_velocity_1e5_m_per_s": 1.55, "resistivity_times_mean_free_path_1e-16_ohm_m2": 88.4, "lowest_plasma_frequency_eV": 0.03, "highest_plasma_frequency_eV": 1.24, "resistivity_times_mean_free_path_along_best_axis_1e-16_ohm_m2": 53.9, "resistivity_times_mean_free_path_along_worst_axis_1e-16_ohm_m2": null, "spin_polarisation_of_current_percent": -27}, "structure": {"cell": {"a": 10.144, "b": 5.852, "c": 9.523, "beta": 90.85}, "sites": [["Li", "2a", 0, 0, 0], ["Li", "2a", 0.0029, 0, 0.5049], ["Li", "2a", 0.3352, 0, 0.5811], ["Li", "2a", 0.6672, 0, 0.0795], ["Ni", "2a", 0.1689, 0, 0.2776], ["Ni", "4b", 0.0833, 0.256, 0.7778], ["Cr", "2a", 0.8269, 0, 0.7756], ["Cr", "4b", 0.4125, 0.2452, 0.2768], ["Te", "2a", 0.3291, 0, 0.0046], ["Te", "2a", 0.6636, 0, 0.5064], ["O", "2a", 0.1665, 0, 0.9026], ["O", "2a", 0.3381, 0, 0.3804], ["O", "2a", 0.4795, 0, 0.146], ["O", "2a", 0.5187, 0, 0.637], ["O", "2a", 0.6714, 0, 0.8798], ["O", "2a", 0.8279, 0, 0.3944], ["O", "2a", 0.9938, 0, 0.1867], ["O", "2a", 0.9937, 0, 0.6908], ["O", "4b", 0.0821, 0.2557, 0.3992], ["O", "4b", 0.2455, 0.2814, 0.6379], ["O", "4b", 0.2621, 0.2256, 0.1405], ["O", "4b", 0.4102, 0.2439, 0.8996]], "relaxed_in": "r²SCAN+U (U = 2.4 eV on Ni and 1 eV on Cr)", "starting_structure": "a calculated one from the Materials Project"}, "ground_state": {"method": "r²SCAN+U", "program": "dft", "energy_above_hull_meV_per_atom": 19, "magnetic_order": "ferrimagnetic", "kind_of_order_is_decided_in_this_method": false}, "notes_on_the_results": {"notes": ["The plasma frequency is 1.24 eV along a, 1.10 along b and 0.03 along c, with a root mean square of 0.96.", "The resistivity times λ is 53.9 × 10⁻¹⁶ Ω m² along a, 65.0 along b and 65000 along c, with a harmonic mean of 88.4. A product of over 999 isn't given as a value, since it is only rough, and the k-mesh's noise can make it far too low.", "The mean plasma frequency is 0.58 eV for the majority spin and 0.77 eV for the minority spin, which add in squares. In these sums the two spins have 0.06 and 0.08 states per eV and atom, with root-mean-square velocities of 1.42 and 1.64 × 10⁵ m/s. With one relaxation time, the current's spin polarisation is 27%, in favour of the minority spin.", "A plasma frequency under 0.2 eV may be mostly the k-mesh's noise.", "The remaining notes are on the crystal's structure and ground state.", "The magnetic order is undecided, since the lowest states are too close to rank with confidence.", "The ground state's Fermi level lies about 0.5 eV below a gap of about 1.1 eV, with 1 hole between them for every 28 atoms.", "The crystal comes out as a metal with its U, which suits insulators: a U favours moments, and an order of charges or orbitals that would open a gap can be missed."]}, "run_times": {"this_property": ["r²SCAN+U single point with band energies, 6 runs (28 atoms, 320 k-points, spin-polarised): from 96 s (bands at 82 k-points) to 6.1 min (bands at 320 k-points) on 16 vCPUs (Intel Xeon), summing to 20 min.", "BoltzTraP2, band interpolation and Boltzmann transport, 3 runs (28 atoms, 5 bands): from 2 s (82 irreducible k-points) to 5 s (536 irreducible k-points) on 4 vCPUs, summing to 9 s.", "Together these used 5.3 vCPU-hours."]}}